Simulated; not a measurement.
{"step": "SiH3CH3* → CH3* + SiH3*", "face": "NiSi(010)", "about": "Part of a network of reactions for the thermal atomic layer deposition of NiSi on itself. The slab was cut from the crystal at rev-vdW-DF2's lattice (a = 5.156, b = 3.364, c = 5.600 Å), and is 6.7 Å thick, with its lowest 40% of atoms held and Ni and Si outermost. In rev-vdW-DF2 its surface energy is 16% above that of the lowest face that was tried, (111), at chemical potentials midway between those of the film's equilibria with its two neighbouring solids. In rev-vdW-DF2's tests of this slab with Cl, CO and an adatom, a finer k-mesh than the energies' moved an energy of adsorption by up to 0.01 eV (0.9%), a wider cell (where the site was the same) by 0.05 eV (3.9%), and more held layers by 0.03 eV (2.3%), where the percentages are of those energies' mean size. Large adsorbates in the wide cell also shift the top atoms sideways, by up to 0.5 Å, which those tests don't cover. ", "method": "Plane-wave PAW DFT in our DFT code. rev-vdW-DF2 made the structures and vibrations, from starts that learned potentials proposed, and r²SCAN+rVV10, optB88-vdW and RPBE are single points on those structures. optB88-vdW is close kin to rev-vdW-DF2, so their agreement shows little, and RPBE has no dispersion, so it binds large fragments too weakly. A star marks what is adsorbed. Each fragment is alone in its cell on a clean face, where a film that grows is crowded and rough. Energies are electronic, with no zero-point energy unless they say so. The slab is Ni40Si40, with its lowest 32 atoms held, in a cell of 1.16 nm² by 25 Å, with a dipole correction. Its k-mesh is 2×2 shifted for structures and 3×3 shifted for energies, which are extrapolated from a Gaussian smearing of 0.2 eV. Each energy had a search for lower electronic states. rev-vdW-DF2's also tested for a magnet, and the other methods have spin only where it found one. Wavenumbers are with the slab held still, so by the reduced mass the stretch of a bond to one of its atoms is too low, by up to about half where that atom is much the lighter. Reactants and products are each at their lowest found, and apart, from runs that aren't among those timed here. For a metal complex that any cycle doses, a whole silane, H2, O2, O3 and N2O, that is only among the forms in which it lands from the gas. Free molecules and solids were relaxed in rev-vdW-DF2 too, in cells and meshes of their own, and each method has one cutoff for them and the slab. Atoms count as bonded within 1.22 times the sum of their covalent radii plus 0.1 Å, and hollows of different stacking aren't told apart.", "search": "The learned potential PET-MAD began 18 scans and 40 guesses with the bonds half made, and refined the lowest, which it also tried at 24 other places. Another learned potential climbed from 32 copies of the lowest tops. DFT tried 3 of the lowest paths, and a lower one may exist. Moves between sites and conformers are taken to be faster than the step. One calculator jumped between all these structures, which is the likely cause of any warning on its trajectory's energy.", "known_errors": ["Against 15 barriers of small molecules on Ru, Rh, Ir and NiAl, derived from measurements (three are those of functionals that match molecular beams, one of them RPBE), the mean absolute error was 0.41 eV (46% of the mean size) in rev-vdW-DF2, 0.50 (55%) in r²SCAN+rVV10, 0.35 (39%) in optB88-vdW and 0.16 (18%) in RPBE. On average rev-vdW-DF2 put the 7 from the gas 0.56 eV (77%) too low, the 5 splittings on the surface 0.29 eV (31%) too low and the 3 recombinations 0.28 eV (22%) too high. In rev-vdW-DF2, 29 differences between them of over 0.2 eV (0.87 on average) were 58% off, and 86% had the right sign. So rev-vdW-DF2 missed our pass mark (0.2 eV and 25%, with differences under 50% off and 85% right in sign). RPBE met it. Trends between faces are barely tested. No measured case had a halogen, a precursor or a large ligand, or was on Mo or a silicide.", "A random 162 steps were searched again on PET-MAD alone, about three times as hard and from another seed. In rev-vdW-DF2 its top was over 0.1 eV lower (about 14% of a typical barrier) in 24, and that much higher in 11. Only 10 of the lower ones were converged saddles that lead to the products, and those were at most 0.5 eV lower.", "As a test of the program alone, VASP made r²SCAN+rVV10 single points on the same structures for 1099 steps of smaller fragments without spin. Its barriers differed from our DFT code's by a mean 0.004 eV (0.6% of their mean size), and by at most 0.03."], "outcome": "The top is a saddle that was converged on DFT's forces, with a negative curvature along its mode. DFT relaxations from its two sides gave the structures before and after it. Those could stop at 0.05 eV/Å, so either may be a shelf and no true minimum.", "top_above_the_reactants_eV": {"rev-vdW-DF2": 0.93, "r²SCAN+rVV10": 0.83, "optB88-vdW": 1.03, "RPBE": 1.1, "range": "0.27 eV, 28% of their mean size (0.20 eV without RPBE)"}, "top_above_the_free_molecule_eV": {"rev-vdW-DF2": 0.04, "r²SCAN+rVV10": -0.24, "optB88-vdW": 0.24, "RPBE": 0.92, "range": "1.16 eV, 322% of their mean size (0.48 eV without RPBE)", "signs": "differ"}, "reaction_energy_eV": {"rev-vdW-DF2": -0.47, "r²SCAN+rVV10": -0.59, "optB88-vdW": -0.5, "RPBE": -0.38, "range": "0.21 eV, 43% of their mean size (0.12 eV without RPBE)", "signs": "agree"}, "rates": {"about": "By transition-state theory, at kT/h over the highest in free energy of the top and the two sides, with no tunnelling, diffusion or count of equivalent paths. Where two fragments meet, a constant is per site, and is to be multiplied by both coverages. The adsorbate's atoms vibrate harmonically on a rigid slab, with imaginary modes and those under 50 cm⁻¹ raised to that, which understates the entropy of what is loosely bound.", "°C": [200, 300, 400], "forward": {"rev-vdW-DF2_zero_point_change_to_the_top_eV": -0.07, "rev-vdW-DF2_prefactor_over_the_top_at_300_°C_per_s": "1.3e+12", "log10_rate_constant_per_s": {"rev-vdW-DF2": [3.0, 4.6, 5.8], "r²SCAN+rVV10": [4.1, 5.5, 6.5], "optB88-vdW": [1.9, 3.7, 5.0], "RPBE": [1.1, 3.1, 4.5], "range": [3.0, 2.4, 2.0], "range_without_RPBE": [2.2, 1.8, 1.5]}}, "backward": {"rev-vdW-DF2_zero_point_change_to_the_top_eV": -0.06, "rev-vdW-DF2_prefactor_over_the_top_at_300_°C_per_s": "1.6e+12", "log10_rate_constant_per_s": {"rev-vdW-DF2": [-2.0, 0.5, 2.2], "r²SCAN+rVV10": [-2.3, 0.3, 2.1], "optB88-vdW": [-3.4, -0.7, 1.2], "RPBE": [-2.9, -0.2, 1.6], "range": [1.4, 1.2, 1.0], "range_without_RPBE": [1.4, 1.2, 1.0]}}, "from_the_gas": {"about": "Of an ideal gas that is trapped at every collision, and then either leaves or takes this step, on 15 sites a nm².", "collisions_per_site_and_s_at_10_Pa": [12000.0, 11000.0, 10000.0], "log10_chance_per_collision": {"rev-vdW-DF2": [-4.5, -4.4, -4.3], "r²SCAN+rVV10": [-1.5, -1.9, -2.2], "optB88-vdW": [-6.6, -6.2, -5.8], "RPBE": [-13.8, -12.1, -10.9], "range": [12.3, 10.2, 8.7], "range_without_RPBE": [5.1, 4.3, 3.6]}}}, "in_rev-vdW-DF2": {"apart": {"SiH3CH3*": "Si to 2 Ni; H to 1 Ni (×2)", "CH3*": "C to 1 Si", "SiH3*": "Si to 1 Ni and 1 Si; H to 1 Ni"}, "along_the_path": {"before": {"eV_against_the_top_on_the_structures_mesh": -0.95, "parting_C1–Si5_Å": 1.88, "bonded": "Si to 2 Ni; H to 1 Ni (×2)"}, "top": {"eV_against_the_top_on_the_structures_mesh": 0.0, "parting_C1–Si5_Å": 2.17, "bonded": "C to 1 Si; Si to 2 Ni and 1 Si; H to 1 Ni (×2)"}, "after": {"eV_against_the_top_on_the_structures_mesh": -1.33, "parting_C1–Si5_Å": 4.0, "bonded": "C to 1 Si; Si to 2 Ni and 2 Si; H to 1 Ni (×2)"}}, "at_the_top": {"bonds_to_the_slab_Å": {"C1–Si(s)": [2.1], "Si5–Ni(s)": [2.19, 2.29], "Si5–Si(s)": [2.5], "H7–Ni(s)": [1.64], "H8–Ni(s)": [1.6]}, "own_bonds_Å": {"C1–H2": 1.1, "C1–H3": 1.1, "C1–H4": 1.12, "C1–Si5": 2.17, "Si5–H6": 1.49, "Si5–H7": 1.67, "Si5–H8": 1.74}, "bader_charge_e": -0.24, "bader_charges_e": {"C1": -0.84, "H2": 0.07, "H3": 0.06, "H4": 0.06, "Si5": 1.93, "H6": -0.63, "H7": -0.49, "H8": -0.4}, "work_function_eV": {"clean": 5.01, "with_it": 4.33}, "d_band_centre_of_the_bonded_atoms_when_clean_eV": -1.77, "largest_move_of_a_slab_atom_Å": 0.23, "wavenumbers_cm-1": "206i 124 166 181 200 342 407 443 517 563 624 688 714 930 1155 1215 1340 1361 1462 1553 2122 2817 2904 2992", "structure_Å": "C1 0.00 0.00 1.99; H2 -0.93 0.60 1.95; H3 -0.22 -1.08 2.01; H4 0.37 0.22 3.02; Si5 2.06 0.69 1.86; H6 2.44 0.92 3.28; H7 2.62 -0.87 1.69; H8 1.49 2.30 1.53; Si(s) 0.48 0.26 -0.04; Ni(s) 2.07 1.97 0.08; Ni(s) 2.70 -0.60 0.08"}}, "doubts": ["Some of these results are doubtful; see the notes after them."], "notes_on_the_results": {"doubts": ["SiH3* has a pose 0.10 eV lower in rev-vdW-DF2 that counts as broken, though its Si–H distance is only 2.08 Å, so its energy depends on where a bond is taken to end."]}, "run_times": ["a search for a fragment's poses with the learned potential PET-MAD (88 atoms): 461 s on 16 vCPUs (AMD EPYC).", "a search for a step's saddles with the learned potential PET-MAD (88 atoms): 750 s on 16 vCPUs (Intel Xeon).", "rev-vdW-DF2 search for a saddle and its ends in our DFT code, with the learned potential PET-MAD choosing the steps, 2 runs (88 atoms): 494 to 1,329 s each on 16 vCPUs (AMD EPYC, Intel Xeon).", "rev-vdW-DF2 relaxation of a slab in our DFT code (80 atoms): 40 s on 16 vCPUs (Intel Xeon).", "rev-vdW-DF2 single point on a slab in our DFT code, with a search for lower electronic states, 3 runs (80 to 88 atoms): 38 to 545 s each on 16 vCPUs (AMD EPYC, Intel Xeon).", "r²SCAN+rVV10 single point on a slab in our DFT code, with a search for lower electronic states, 2 runs (80 to 88 atoms): 164 to 477 s each on 16 vCPUs (AMD EPYC, Intel Xeon).", "optB88-vdW single point on a slab in our DFT code, with a search for lower electronic states, 2 runs (80 to 88 atoms): 35 to 111 s each on 16 vCPUs (AMD EPYC, Intel Xeon).", "RPBE single point on a slab in our DFT code, with a search for lower electronic states, 2 runs (80 to 88 atoms): 28 to 74 s each on 16 vCPUs (AMD EPYC, Intel Xeon).", "searches for saddles and their ends with a learned potential, and not DFT (88 atoms): 29 s on one shared H100.", "rev-vdW-DF2 force constants of an adsorbate by finite differences in our DFT code, 2 runs (88 atoms): 515 to 709 s each on 16 vCPUs (Intel Xeon)."]}